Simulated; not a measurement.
{"formula": "HfZrCo2Sb2", "space_group": "Pm", "property": "band gap", "method": {"name": "HSE06, without phonons or spin–orbit coupling, but for the values that name the coupling", "program": "dft", "known_error": "In our tests on eight compounds of Cr, Fe, Co or Ni without moments, HSE06's gap was always wider than the measured one, by 0.5 to 2.3 eV, about as much as it lay above plain r²SCAN's."}, "notes": ["The change that spin–orbit coupling makes to the gap is from HSE06 made self-consistent with it.", "Coordinates of k are in the reciprocal axes of the conventional cell."], "structure": {"cell": {"a": 8.552, "b": 4.275, "c": 12.828, "beta": 109.47}, "sites": [["Hf", "1a", 0, 0, 0], ["Hf", "1a", 0.25, 0, 0.4999], ["Hf", "1a", 0.5, 0, 0.9996], ["Hf", "1b", 0.125, 0.5, 0.7499], ["Zr", "1a", 0.7501, 0, 0.5], ["Zr", "1b", 0.3749, 0.5, 0.2497], ["Zr", "1b", 0.6252, 0.5, 0.75], ["Zr", "1b", 0.8751, 0.5, 0.2501], ["Co", "1a", 0.1876, 0, 0.8749], ["Co", "1a", 0.4367, 0, 0.3751], ["Co", "1a", 0.6878, 0, 0.8756], ["Co", "1a", 0.9387, 0, 0.3754], ["Co", "1b", 0.0622, 0.5, 0.124], ["Co", "1b", 0.3116, 0.5, 0.6249], ["Co", "1b", 0.5618, 0.5, 0.1238], ["Co", "1b", 0.8138, 0.5, 0.6256], ["Sb", "1a", 0.1249, 0, 0.2497], ["Sb", "1a", 0.3737, 0, 0.7499], ["Sb", "1a", 0.6246, 0, 0.2491], ["Sb", "1a", 0.8769, 0, 0.7509], ["Sb", "1b", 0.0017, 0.5, 0.5007], ["Sb", "1b", 0.2496, 0.5, 0.999], ["Sb", "1b", 0.4987, 0.5, 0.5001], ["Sb", "1b", 0.75, 0.5, 0.9999]], "relaxed_in": "r²SCAN", "starting_structure": "a calculated one from the Open Quantum Materials Database"}, "values": {"band_gap_eV": 1.51, "gap_type": "direct", "valence_top_at": "Γ", "conduction_bottom_at": "Γ", "least_direct_gap_eV": 1.51, "band_gap_with_spin_orbit_eV": 1.51, "least_direct_gap_with_spin_orbit_eV": 1.51}, "ground_state": {"method": "r²SCAN", "program": "dft", "energy_above_hull_meV_per_atom": 0, "band_gap_eV": 1.24, "band_gap_with_spin_orbit_eV": 1.24, "magnetic_order": "none"}, "notes_on_the_results": {"notes": ["The conduction bands are as low at the zone-boundary point k = (0, 0.5, 0.5), to within 0.01 eV."]}, "run_times": {"this_property": ["HSE06 single point with band energies (24 atoms, 50 k-points, bands at 8 k-points): 2.0 min on 32 vCPUs (AMD EPYC).", "HSE06 single point with band energies (24 atoms, 12 k-points, bands at 2 k-points): 56 s on 16 vCPUs (AMD EPYC).", "HSE06+SOC single point with band energies (24 atoms, 12 k-points, bands at 2 k-points): 4.7 min on 32 vCPUs (AMD EPYC).", "Together these used 3.8 vCPU-hours."]}}